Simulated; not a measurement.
{"formula": "C7H5Cl2N3", "space_group": "P-1", "property": "spin–orbit splittings at the band edges", "method": {"name": "r²SCAN with spin–orbit coupling", "program": "dft", "known_error": "In our tests on 11 semiconductors with no atom heavier than tellurium, r²SCAN's split-off energies were typically 5% under the measured ones (in Carrier and Wei, arXiv:cond-mat/0403409), while its gaps are usually too narrow, and its spin splittings have had only one test against measurement (Sakano et al., arXiv:1205.3005)."}, "notes": ["The bands, and so the gap, were made self-consistent with spin–orbit coupling, with no atom moved.", "The crystal has an inversion, which with time reversal keeps every level twofold, so no band's spins are split.", "Coordinates of k are in the reciprocal axes of the conventional cell.", "The remaining notes are on the crystal's structure and ground state.", "In a crystal of molecules, the gap in r²SCAN+rVV10 was typically 35 to 45% narrower than by G₀W₀ in our tests."], "values": {"r²SCAN_gap_without_the_coupling_eV": 3.24, "r²SCAN_gap_with_the_coupling_eV": 3.24, "valence_top_at": "zone-boundary point k = (0.5, −0.5, 0)", "conduction_bottom_at": "zone-boundary point k = (0, 0.5, −0.5)", "valence_spin_splitting_meV": 0, "valence_spin_splitting_coefficient_α_eV_Å": 0, "conduction_spin_splitting_meV": 0, "conduction_spin_splitting_coefficient_α_eV_Å": 0}, "structure": {"cell": {"a": 3.969, "b": 9.355, "c": 10.831, "alpha": 92.48, "beta": 99.25, "gamma": 96.6}, "sites": [["C", "2i", 0.0186, 0.2692, 0.0183], ["C", "2i", 0.1169, 0.3539, 0.2273], ["C", "2i", 0.1865, 0.3759, 0.1073], ["C", "2i", 0.2164, 0.1878, 0.5701], ["C", "2i", 0.2398, 0.8502, 0.8379], ["C", "2i", 0.3604, 0.0973, 0.6256], ["C", "2i", 0.4609, 0.0131, 0.3101], ["H", "2i", 0.082, 0.2644, 0.5185], ["H", "2i", 0.1845, 0.9809, 0.3014], ["H", "2i", 0.3586, 0.4663, 0.0868], ["H", "2i", 0.4316, 0.968, 0.112], ["H", "2i", 0.5205, 0.1145, 0.3673], ["N", "2i", 0.0871, 0.7549, 0.7427], ["N", "2i", 0.1919, 0.8419, 0.9588], ["N", "2i", 0.4567, 0.9619, 0.8137], ["Cl", "2i", 0.0894, 0.2789, 0.8652], ["Cl", "2i", 0.3145, 0.4781, 0.3475]], "relaxed_in": "r²SCAN+rVV10", "starting_structure": "a measured one from the Crystallography Open Database"}, "ground_state": {"method": "r²SCAN+rVV10", "program": "dft", "energy_above_hull_meV_per_atom": 388, "magnetic_order": "none"}, "notes_on_the_results": {"notes": ["Without the coupling, neither edge is a threefold level that lies clear of the other bands, so no split-off energy is given."]}, "run_times": {"this_property": ["r²SCAN single point, 2 runs (34 atoms): 7 s (24 k-points) and 14 s (112 k-points) on 16 vCPUs (AMD EPYC).", "r²SCAN single point with band energies, 2 runs (34 atoms, 24 k-points): 10 s (bands at 59 k-points) and 16 s (bands at 131 k-points) on 16 vCPUs (AMD EPYC).", "r²SCAN+SOC single point with band energies (34 atoms, 24 k-points, with a search for the band edges over many further k-points): 22 s on 16 vCPUs (AMD EPYC).", "Together these used 18 vCPU-minutes."]}}